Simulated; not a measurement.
{"formula": "ZnSnO2", "space_group": "C2/m", "property": "electric field gradients and quadrupole couplings", "method": {"name": "r²SCAN", "program": "dft", "known_error": "In our tests on 74 crystals, 83 quadrupole couplings of various elements lay typically 10% from the measured ones, and within 25% four times in five, though small ones can be far off."}, "notes": ["The gradients are for atoms at rest. Vzz is the tensor's principal value of largest size. A coupling is the size of eQVzz/h, for the isotope's tabulated quadrupole moment Q (Stone, IAEA, INDC(NDS)-0833, 2021). A site's number counts its element's sites in the structure's order.", "Spin–orbit coupling is left out, which can move the gradients at and beside Sn. In our tests it moved some heavy elements' by next to nothing, and Bi's in Bi₂Se₃ by over half.", "The remaining notes are on the crystal's structure and ground state.", "The gap of an oxide of Zn, Cd, In or tetravalent Sn in r²SCAN is often half the real one."], "caution": "Some of these results are doubtful; see the notes after them.", "values": {"sites": {"Zn1": {"Vzz_1e21_V_per_m2": -1.28, "asymmetry": 0.68, "Vzz_axis": "towards a neighbouring O", "isotope": "67Zn", "quadrupole_coupling_size_MHz": 3.79, "highest_NQR_line_MHz": 1.06}, "Zn2": {"Vzz_1e21_V_per_m2": 8.67, "asymmetry": 0.47, "Vzz_axis": "at 83° to its shortest bond (to O)", "isotope": "67Zn", "quadrupole_coupling_size_MHz": 25.6, "highest_NQR_line_MHz": 7.37}, "Sn1": {"Vzz_1e21_V_per_m2": -20.2, "asymmetry": 0.57}, "Sn2": {"Vzz_1e21_V_per_m2": -27.7, "asymmetry": 0.1}, "O1": {"Vzz_1e21_V_per_m2": -6.49, "asymmetry": 0.29, "isotope": "17O", "quadrupole_coupling_size_MHz": 4.02, "highest_NQR_line_MHz": 1.19}, "O2": {"Vzz_1e21_V_per_m2": 0.95, "asymmetry": 0.82, "isotope": "17O", "quadrupole_coupling_size_MHz": 0.588, "highest_NQR_line_MHz": 0.16}, "O3": {"Vzz_1e21_V_per_m2": 1.02, "asymmetry": 0.04, "isotope": "17O", "quadrupole_coupling_size_MHz": 0.631, "highest_NQR_line_MHz": 0.189}, "O4": {"Vzz_1e21_V_per_m2": -2.61, "asymmetry": 0.03, "isotope": "17O", "quadrupole_coupling_size_MHz": 1.62, "highest_NQR_line_MHz": 0.485}}}, "structure": {"cell": {"a": 16.065, "b": 3.383, "c": 11.895, "beta": 130.9}, "sites": [["Zn", "4i", 0.0848, 0, 0.1935], ["Zn", "4i", 0.1843, 0, 0.5887], ["Sn", "4i", 0.3209, 0, 0.9442], ["Sn", "4i", 0.4839, 0, 0.3318], ["O", "4i", 0.0752, 0, 0.976], ["O", "4i", 0.0879, 0, 0.3661], ["O", "4i", 0.3351, 0, 0.7736], ["O", "4i", 0.392, 0, 0.4347]], "relaxed_in": "r²SCAN", "starting_structure": "a calculated one from the Alexandria database"}, "ground_state": {"method": "r²SCAN", "program": "dft", "energy_above_hull_meV_per_atom": 128, "magnetic_order": "none"}, "notes_on_the_results": {"notes": ["Where the asymmetry is near 1, Vzz's sign and axis say little.", "The remaining notes are on the crystal's structure and ground state.", "The crystal's relaxation began in space group P-1 with 16 atoms in the primitive cell, and ended within 0.03 Å of the higher symmetry of space group C2/m.", "Learned potentials relaxed some other structures of this formula and put them higher, and DFT didn't calculate them, so one may still be lower."]}, "run_times": {"this_property": ["r²SCAN single point with electric field gradients (16 atoms, 176 k-points): 12 s on 16 vCPUs (AMD EPYC)."]}}